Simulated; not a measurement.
{"formula": "FeAsO4", "space_group": "P6_422", "property": "electric field gradients and quadrupole couplings", "method": {"name": "r²SCAN+U (U = 2.5 eV on Fe)", "program": "dft", "known_error": "In our tests on 74 crystals, none a known magnet or with a U, 83 quadrupole couplings lay typically 10% from the measured ones, but small ones can be far off, and in four salts with nearly degenerate d orbitals Fe's Mössbauer splittings were mostly 1.6 to 3 times too large."}, "notes": ["The gradients are for atoms at rest. Vzz is the tensor's principal value of largest size. A coupling is the size of eQVzz/h, for the isotope's tabulated quadrupole moment Q (Stone, IAEA, INDC(NDS)-0833, 2021).", "The gradients are those of the magnetic state, whose order, uneven filling of the orbitals or slight distortion can give a site a gradient or an asymmetry that the structure's symmetry forbids. Where it makes a site's atoms differ, the largest is given. An NQR line leaves out the hyperfine field of that order, which would split it.", "The remaining notes are on the crystal's structure and ground state.", "A non-collinear magnetic order, of which none was calculated, may be lower.", "In our tests on oxides, the gap in r²SCAN with a U missed measured ones by 0.5 eV on average, and was about as often too wide as too narrow.", "r²SCAN+U can choose the wrong magnetic order, or give one to a crystal that really has none."], "caution": "Some of these results are doubtful; see the notes after them.", "values": {"sites": {"Fe": {"Vzz_1e21_V_per_m2": 2.72, "asymmetry": 0.65}, "As": {"Vzz_1e21_V_per_m2": 0.66, "asymmetry": 0.94, "Vzz_axis": "at right angles to c", "isotope": "75As", "quadrupole_coupling_size_MHz": 4.96, "highest_NQR_line_MHz": 2.82}, "O": {"Vzz_1e21_V_per_m2": 13.8, "asymmetry": 0.08, "isotope": "17O", "quadrupole_coupling_size_MHz": 8.54, "highest_NQR_line_MHz": 2.56}}}, "structure": {"cell": {"a": 5.538, "c": 12.13}, "sites": [["Fe", "3c", 0.5, 0, 0], ["As", "3d", 0.5, 0, 0.5], ["O", "12k", 0.1925, 0.4131, 0.7543]], "relaxed_in": "r²SCAN+U (U = 2.5 eV on Fe)", "starting_structure": "a calculated one from the Open Quantum Materials Database"}, "ground_state": {"method": "r²SCAN+U", "program": "dft", "energy_above_hull_meV_per_atom": 71, "magnetic_order": "antiferromagnetic"}, "notes_on_the_results": {"notes": ["By Löwdin's projections, As's p orbital along the axis of Vzz holds 0.62 electrons, and the two across it 0.65 each on average. These counts move charge from anions to cations, so they compare only between sites with like neighbours, and to about 0.03 electron. In our tests an imbalance of under 0.2 electron followed the gradient poorly.", "Where the asymmetry is near 1, Vzz's sign and axis say little.", "The remaining notes are on the crystal's structure and ground state.", "The crystal lies 71 meV per atom above another structure of this formula, one from our own calculations in space group Pbcn.", "Another structure of this formula, a measured one (COD 1544550) in space group P2_1/c, lies 68 meV per atom below the crystal."]}, "run_times": {"this_property": ["r²SCAN+U single point with electric field gradients (36 atoms, 98 k-points, spin-polarised): 32 s on 16 vCPUs (AMD EPYC).", "r²SCAN+U single point (36 atoms, 98 k-points, spin-polarised): 53 s on 16 vCPUs (AMD EPYC).", "Together these used 23 vCPU-minutes."]}}